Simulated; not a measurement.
{"formula": "Cu2CdSnTeSe3", "space_group": "Cm", "property": "Seebeck coefficient against doping and temperature", "of": {"carriers": "electrons"}, "method": {"name": "Boltzmann equation at a constant relaxation time, on HSE06's bands with spin–orbit coupling, as our own script fitted them to its levels and r²SCAN's", "program": "The DFT code and BoltzTraP2 26.3.1", "known_error": "In our tests on five undoped semimetals at 300 K, it had the wrong sign in two, and missed the measured coefficients by 8 to 79 μV/K, while it gave another, Fe₂VAl, a false gap of about 1 eV. In later tests with the DFT code on ScAs and WSi₂, whose bands overlap by over 1 eV, it had the right signs, and missed their small coefficients by up to 7 μV/K. In our tests on 16 doped crystals with gaps under 1 eV in r²SCAN, it missed 66 measured coefficients by 20 μV/K in the median, and nine in ten by under 70."}, "notes": ["BoltzTraP2 interpolated the bands from 428 k-points that symmetry leaves distinct, and misses further points near the edges by about 2 meV.", "The undoped values hang on the gap, and the coefficient above all on the assumption that electrons and holes have the same relaxation time. At 300 and 600 K they hold only for a perfect crystal, since a real one's defects can outnumber so few carriers. At 300 K the coefficient can be tens of μV/K off, since the sums count no state over 18 kT from the Fermi level.", "Each mass is that of one parabolic band with as many electrons and the same conductivity or Seebeck coefficient. Those are of the electrons alone, and count the undoped crystal's own among them.", "The values without an axis are for grains of all orientations side by side. In so low a symmetry the axes are the conductivity's principal ones, which are found anew at each doping and temperature.", "While one sign of carrier conducts, the coefficient depends on how the relaxation time changes with energy, and not on its length. The second set of values has scattering in proportion to the density of states, which in doped crystals missed measurements by more, nearly always falling short, and sometimes had the wrong sign.", "Doping only moves the Fermi level in the static crystal's bands, which is crude at 10²¹ per cm³. Phonon drag and polarons are left out, and whether the crystal can be so doped or so heated isn't calculated.", "The remaining notes are on the crystal's structure and ground state.", "r²SCAN+rVV10 puts Cu's and Ag's filled d levels too high, so such a compound's gap is typically 0.6 to 1.1 eV too narrow, and can close."], "caution": "Some of these results are doubtful; see the notes after them.", "structure": {"cell": {"a": 8.385, "b": 8.365, "c": 7.141, "beta": 125.45}, "sites": [["Cu", "4b", 0, 0.237, 0], ["Cd", "2a", 0.4948, 0, 0.4763], ["Sn", "2a", 0.98, 0, 0.4839], ["Te", "2a", 0.383, 0, 0.777], ["Se", "2a", 0.8825, 0, 0.7668], ["Se", "4b", 0.352, 0.257, 0.2074]], "relaxed_in": "r²SCAN+rVV10", "starting_structure": "a calculated one from the Open Quantum Materials Database"}, "values": {"net_doping_per_cm3": [1e+18, 1e+19, 1e+20, 1e+21], "seebeck_coefficient_microvolt_per_K": {"300 K": [-190, -61, -39, null], "600 K": [-286, -133, -77, null], "900 K": [-289, -202, -113, null]}, "seebeck_coefficient_with_scattering_by_density_of_states_microvolt_per_K": {"300 K": [-143, -15, -3, null], "600 K": [-215, -48, 8, null], "900 K": [-245, -92, 8, null]}, "seebeck_coefficient_by_axis_microvolt_per_K": {"best conducting": {"300 K": [-189, -61, -42, null], "600 K": [-284, -131, -82, null], "900 K": [-293, -199, -119, null]}, "second": {"300 K": [-190, -61, -38, null], "600 K": [-286, -135, -74, null], "900 K": [-271, -206, -109, null]}, "third": {"300 K": [-193, -62, -37, null], "600 K": [-288, -133, -74, null], "900 K": [-304, -201, -110, null]}}, "conductivity_over_relaxation_time_1e18_per_ohm_m_s": {"300 K": [0.29, 2.2, 12, null], "600 K": [0.24, 2.0, 11, null], "900 K": [0.28, 1.7, 11, null]}, "conductivity_over_relaxation_time_by_axis_1e18_per_ohm_m_s": {"best conducting": {"300 K": [0.32, 2.4, 13, null], "600 K": [0.27, 2.2, 12, null], "900 K": [0.3, 1.8, 11, null]}, "second": {"300 K": [0.29, 2.2, 13, null], "600 K": [0.25, 2.0, 12, null], "900 K": [0.29, 1.7, 11, null]}, "third": {"300 K": [0.25, 2.0, 10, null], "600 K": [0.22, 1.8, 9.9, null], "900 K": [0.24, 1.5, 9.2, null]}}, "undoped_seebeck_coefficient_microvolt_per_K": {"300 K": -608, "600 K": -317, "900 K": -212}, "undoped_seebeck_coefficient_with_scattering_by_density_of_states_microvolt_per_K": {"300 K": -903, "600 K": -451, "900 K": -294}, "undoped_seebeck_coefficient_by_axis_microvolt_per_K": {"best conducting": {"300 K": -447, "600 K": -242, "900 K": -158}, "second": {"300 K": -674, "600 K": -341, "900 K": -229}, "third": {"300 K": -741, "600 K": -385, "900 K": -258}}, "undoped_conductivity_over_relaxation_time_1e18_per_ohm_m_s": {"300 K": 3.1e-05, "600 K": 0.016, "900 K": 0.17}, "undoped_conductivity_over_relaxation_time_by_axis_1e18_per_ohm_m_s": {"best conducting": {"300 K": 3.4e-05, "600 K": 0.017, "900 K": 0.18}, "second": {"300 K": 3.3e-05, "600 K": 0.017, "900 K": 0.18}, "third": {"300 K": 2.5e-05, "600 K": 0.014, "900 K": 0.14}}, "undoped_carriers_of_each_sign_per_cm3": {"300 K": 88000000000000.0, "600 K": 5.4e+16, "900 K": 7e+17}, "fermi_level_above_the_conduction_band_bottom_eV": {"300 K": [0.02, 0.16, 0.41, null], "600 K": [-0.03, 0.13, 0.39, null], "900 K": [-0.1, 0.08, 0.36, null]}, "conductivity_mass_in_electron_masses": {"300 K": [0.098, 0.13, 0.24, null], "600 K": [0.12, 0.14, 0.25, null], "900 K": [0.15, 0.17, 0.27, null]}, "seebeck_mass_in_electron_masses": {"300 K": [0.088, 0.097, 0.28, null], "600 K": [0.098, 0.12, 0.29, null], "900 K": [0.13, 0.15, 0.3, null]}, "highest_power_factor_over_relaxation_time_1e10_W_per_m_K2_s": {"300 K": 1.8, "600 K": 7.2, "900 K": 15}, "doping_at_that_power_factor_per_cm3": {"300 K": 8e+19, "600 K": 2e+20, "900 K": 2e+20}, "seebeck_coefficient_at_that_power_factor_microvolt_per_K": {"300 K": -42, "600 K": -62, "900 K": -88}, "with_a_coefficient_of_at_least_100_microvolt_per_K": {"highest_power_factor_over_relaxation_time_1e10_W_per_m_K2_s": {"300 K": 1.1, "600 K": 4.9, "900 K": 14}, "doping_at_that_power_factor_per_cm3": {"300 K": 2e+18, "600 K": 3e+19, "900 K": 2e+20}, "seebeck_coefficient_at_that_power_factor_microvolt_per_K": {"300 K": -148, "600 K": -101, "900 K": -100}}, "gap_of_these_bands_eV": 0.53}, "ground_state": {"method": "r²SCAN+rVV10", "program": "dft", "energy_above_hull_meV_per_atom": 21, "magnetic_order": "none"}, "notes_on_the_results": {"notes": ["The bands are r²SCAN's, corrected by a fit to HSE06's own levels at 50 k-points. Near the edges the fit misses a point that is left out of it by about 15 meV, on average.", "The bands have a gap of 0.53 eV, against next to no gap or overlap in r²SCAN with spin–orbit coupling. HSE06 was made self-consistent on a thin k-mesh, which can widen a narrow gap by about 0.05 eV.", "Within 0.3 eV of their bottom, the conduction bands have minima at Γ (one valley) and at the zone-boundary point k = (0, 1, 0) (one valley, 0.27 eV higher). Here k is in the reciprocal axes of the conventional cell. Near the valence band's top the fit misses one of HSE06's own levels by 38 meV. Valleys with a barrier of under 15 meV between them count as one.", "If the real crystal has a gap, even HSE06 may leave it too narrow or closed, since the structure was relaxed without one, which can move the bonds that set it.", "The undoped crystal's own electrons and holes change the coefficient by 10 μV/K or more up to 10¹⁸ per cm³ at 900 K, and the second set's often at heavier doping and lower temperature too. Those values hang on the gap, and on giving electrons and holes the same relaxation time.", "A null Seebeck coefficient at one doping is where the Fermi level would lie over 0.5 eV beyond the gap, which wasn't calculated.", "The highest power factor is sought among the dopings of 10¹⁷ to 10²¹ per cm³ that give the coefficient the carriers' own sign, and leave the Fermi level within 0.5 eV of the gap. At 600 and 900 K it is still rising at one of those limits. At 300, 600 and 900 K its coefficient is under 100 μV/K in size, so the carriers' own conduction of heat would leave a poor thermoelectric."]}, "run_times": {"this_property": ["r²SCAN single point (8 atoms, 48 k-points): 13 s on 4 vCPUs (AMD EPYC).", "r²SCAN single point (8 atoms, 420 k-points): 29 s on 16 vCPUs (AMD EPYC).", "r²SCAN single point with band energies (8 atoms, 245 k-points, bands at 334 k-points): 28 s on 16 vCPUs (AMD EPYC).", "r²SCAN single point with band energies, 2 runs (8 atoms, 245 k-points): 57 s (bands at 15 k-points) and 79 s (bands at 5 k-points) on 4 vCPUs.", "r²SCAN+SOC single point with band energies, 9 runs (8 atoms, 245 k-points): from 39 s (bands at 8 k-points) to 88 s (bands at 78 k-points) on 16 vCPUs (AMD EPYC), summing to 9.4 min.", "Gaussian-process model of a hybrid's correction to the bands, 4 runs: 2 s each on 4 vCPUs (AMD EPYC), summing to 8 s.", "HSE06+SOC single point with band energies, 3 runs (8 atoms, 16 k-points, light settings): from 3.8 min (bands at 12 k-points) to 4.6 min (bands at 18 k-points) on 16 vCPUs (AMD EPYC), summing to 12 min.", "BoltzTraP2, band interpolation and Boltzmann transport (8 atoms, 8 bands, 428 irreducible k-points): 17 s on 4 vCPUs (AMD EPYC).", "BoltzTraP2, band interpolation and search for valleys (8 atoms, 8 bands, 428 irreducible k-points): 17 s on 4 vCPUs (AMD EPYC).", "Together these used 6.2 vCPU-hours."]}}